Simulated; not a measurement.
{"formula": "Mg3ZnO4", "space_group": "Pm-3m", "property": "band gap under pressure", "method": {"name": "r²SCAN, from cells of slightly less and more volume with the shape and atoms relaxed, at 0 K", "program": "dft", "known_error": "In our tests of r²SCAN on nine mostly stiff crystals without moments, the gap's dE/d ln V was on average 1.0 eV from the measured one and its dE/dP 7 meV per GPa, though a soft crystal's error per GPa can be many times that."}, "notes": ["The remaining notes are on the crystal's structure and ground state.", "The gap in r²SCAN is typically 20 to 30% too narrow, by our tests."], "values": {"gap_slope_with_pressure_meV_per_GPa": 32.8, "gap_slope_with_log_volume_eV": -5.68, "least_direct_gap_slope_with_log_volume_eV": -9.28, "hydrostatic_bulk_modulus_GPa": 173}, "structure": {"cell": {"a": 4.223}, "sites": [["Mg", "3c", 0, 0.5, 0.5], ["Zn", "1a", 0, 0, 0], ["O", "1b", 0.5, 0.5, 0.5], ["O", "3d", 0.5, 0, 0]], "relaxed_in": "r²SCAN", "starting_structure": "a calculated one from the Materials Project"}, "ground_state": {"method": "r²SCAN", "program": "dft", "energy_above_hull_meV_per_atom": 22, "band_gap_eV": 3.05, "magnetic_order": "none"}, "notes_on_the_results": {"notes": ["With 2% less and more volume (steps of 0.02 in ln V), and the shape and atoms relaxed, the pressure changes by +3.61 and −3.32 GPa, which is a bulk modulus of 173 GPa.", "The r²SCAN gap changes by +115 meV when squeezed and by −112 meV when stretched, so dE/d ln V is −5.68 eV and dE/dP is 32.8 meV per GPa.", "The least direct gap changes by +188 meV when squeezed and by −183 meV when stretched, so its dE/d ln V is −9.28 eV and its dE/dP is 53.6 meV per GPa."]}, "run_times": {"this_property": ["r²SCAN relaxation in a fixed cell, 3 runs (8 atoms, 500 k-points, 1 step): 8 to 10 s each on 4 vCPUs (Intel Xeon), summing to 26 s.", "r²SCAN single point with band energies, 3 runs (8 atoms, bands at 19 k-points): from 2 s (108 k-points) to 4 s (128 k-points) on 4 vCPUs (AMD EPYC), summing to 10 s.", "Together these used 2.4 vCPU-minutes."]}}